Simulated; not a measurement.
{"formula": "Y5ScCu6", "space_group": "Immm", "property": "optical response and colour of a metal", "method": {"name": "r²SCAN", "program": "dft", "known_error": "In our tests on 21 metals, its reflectance near 633 nm missed the measured one by 4 percentage points in the median, but by 19 to 28 in copper, TiN and AuAl₂, and in an earlier test by 38 in VN."}, "notes": ["The spectrum is that of independent particles, without local fields or spin–orbit coupling. The free electrons' damping isn't calculated, but taken as 0.1 eV. The transitions between bands are smeared by 0.1 eV, and their lifetimes, which would smooth peaks and dips, are left out.", "A reflectance is a flat surface's at normal incidence, and the colour is that of its mirror reflection in daylight. They and ε are means over polarisations. The film is free-standing and has that mean ε, and the sunlight is AM1.5G. The sphere is far smaller than the wavelength, and a value for a range is a mean over photon energy. The dip is the lowest clear local minimum from 390 to 750 nm, and its place is only rough.", "r²SCAN puts the filled d bands of Cu too high, so any transitions from them begin too low, in a true metal by some tenths of an eV.", "The lowest plasmon is taken as the first energy at which ε₁ rises through zero with an ε₂ under 2, or under 5 if that zero is sharp. The strongest peak of energy loss can lie far higher. Over 8 eV ε₁ often grazes zero, so the plasmon can be many eV wide, and another zero could have counted. Its energy hasn't been tested against measurement."], "structure": {"cell": {"a": 4.835, "b": 6.862, "c": 14.548}, "sites": [["Y", "2a", 0, 0, 0], ["Y", "4i", 0, 0, 0.3318], ["Y", "4j", 0.5, 0, 0.1653], ["Sc", "2d", 0.5, 0, 0.5], ["Cu", "4h", 0, 0.2259, 0.5], ["Cu", "8l", 0, 0.2646, 0.1595]], "relaxed_in": "r²SCAN", "starting_structure": "a calculated one from the Alexandria database"}, "values": {"unscreened_plasma_energy_of_free_electrons_eV": 4.44, "least_unscreened_plasma_energy_over_polarisations_eV": 4.37, "polarisation_of_plasmon_and_onset": "none, as they are those of the mean ε", "lowest_plasmon_eV": 12.13, "interband_onset_eV": null, "reflectance_percent": {"450 nm": 33, "550 nm": 41, "633 nm": 47, "650 nm": 51}, "permittivity_at_633_nm": {"ε1": -2.8, "ε2": 6.4}, "dip_in_reflectance": {"wavelength_nm": 400, "reflectance_percent": 30}, "interband_ε2": {"0.5 eV": 60, "0.75 eV": 51, "1 eV": 30, "1.25 eV": 13, "1.5 eV": 7.3, "2 eV": 6.3, "3 eV": 6.4, "5 eV": 8.3}, "plasmonic_quality_−ε1/ε2_at_633_nm": 0.44, "colour_CIELAB": {"L*": 70, "a*": 0, "b*": 9, "C*": 9}, "sunlight_absorbed_by_an_opaque_piece_percent": 39, "daylight_through_a_10_nm_film_percent": 49, "width_of_hyperbolic_range_eV": 0.0, "absorption_of_a_small_sphere_in_water_um2_per_um3": {"400 to 700 nm": 30, "700 to 1350 nm": 6.8}, "mean_interband_ε2_from_800_to_2500_nm": 31}, "ground_state": {"method": "r²SCAN", "program": "dft", "energy_above_hull_meV_per_atom": 27, "magnetic_order": "none"}, "notes_on_the_results": {"notes": ["The free electrons' plasma energy is 4.44 eV (4.4 along a, 4.4 along b and 4.5 along c). The mean ε₁ first rises through zero at 2.57 eV, but with an ε₂ of 7.2 that is too damped to count as a plasmon. The lowest zero that is sharp, or has little loss, is the plasmon at 12.13 eV.", "Up to 8 eV, the mean ε₂ of the transitions between bands has a local peak of 11 at 4.2 eV. It is already over 1 at 0.3 eV, the lowest energy that is looked at, so no onset is given. A clear window, in which it stays under 1 just above the plasmon, is looked for only where the plasmon lies under 5 eV.", "Between 0.5 and 5 eV, a small sphere of it in water absorbs with its most prominent peak at 1.93 eV, where its cross-section for each volume is 33 μm² per μm³ and ε is −3.3 + 6.1i for the polarisation that absorbs most. By 5 eV that cross-section has risen further, to 62. The sphere's plasmon needs ε₁ near −3.5 and a small ε₂.", "From 4.38 eV to 4.57 eV, ε₁ is negative for one polarisation and positive for another, and that is the widest of several such stretches. But to count as hyperbolic it has to be larger in size than ε₂ in both, and no such range is 0.05 eV wide. Within that stretch it comes nearest at 4.52 eV, where ε is −0.21 + 10i along a, −0.22 + 10i along b and 0.10 + 9.9i along c."]}, "run_times": {"this_property": ["r²SCAN single point with independent-particle optics (12 atoms, 243 k-points, 192 bands, k·p interpolation between the k-points): 3.2 min on 4 vCPUs (AMD EPYC)."]}}